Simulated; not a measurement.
{"formula": "W2Ru5SiB2", "space_group": "P4/mbm", "property": "plasma frequency and Fermi velocity", "method": {"name": "r²SCAN", "program": "The DFT code and BoltzTraP2 26.3.1", "known_error": "In our tests on 28 metals, its plasma frequencies missed the measured ones by 13% in the median and were mostly too high, most of all in the magnets Fe and FeSn, at 1.7 and 2.6 times the measured."}, "notes": ["BoltzTraP2 interpolated the bands from 102 irreducible k-points. The sums over the Fermi surface are at 300 K, without spin–orbit coupling. The plasma frequency is Drude's, unscreened. All electrons are taken to have one mean free path λ, which isn't calculated. Correlations that make electrons heavier are left out."], "structure": {"cell": {"a": 9.207, "c": 2.861}, "sites": [["W", "4g", 0.1789, 0.6789, 0], ["Ru", "2c", 0, 0.5, 0.5], ["Ru", "8j", 0.0637, 0.2099, 0.5], ["Si", "2a", 0, 0, 0], ["B", "4g", 0.374, 0.874, 0]], "relaxed_in": "r²SCAN", "starting_structure": "a calculated one from the Alexandria database"}, "values": {"plasma_frequency_eV": 3.37, "rms_fermi_velocity_1e5_m_per_s": 3.83, "resistivity_times_mean_free_path_1e-16_ohm_m2": 18.1, "lowest_plasma_frequency_eV": 2.13, "highest_plasma_frequency_eV": 5.0, "resistivity_times_mean_free_path_along_best_axis_1e-16_ohm_m2": 8.74, "resistivity_times_mean_free_path_along_worst_axis_1e-16_ohm_m2": 38.8}, "ground_state": {"method": "r²SCAN", "program": "dft", "energy_above_hull_meV_per_atom": 0, "magnetic_order": "none"}, "notes_on_the_results": {"notes": ["The plasma frequency is 2.13 eV in the ab plane and 5.00 along c, with a root mean square of 3.37. On their own k-mesh, these sums have 0.36 states per eV and atom at the Fermi level.", "The resistivity times λ is 38.8 × 10⁻¹⁶ Ω m² in the ab plane and 8.74 along c, with a harmonic mean of 18.1."]}, "run_times": {"this_property": ["r²SCAN single point with band energies, 3 runs (20 atoms, 180 k-points): from 5 s (bands at 46 k-points) to 33 s (bands at 320 k-points) on 16 vCPUs (AMD EPYC), summing to 51 s.", "BoltzTraP2, band interpolation and Boltzmann transport, 2 runs (20 atoms, 12 bands): 6 s (46 irreducible k-points) and 6 s (102 irreducible k-points) on 4 vCPUs (AMD EPYC).", "Together these used 14 vCPU-minutes."]}}